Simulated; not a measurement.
{"formula": "Sr2PdGe", "space_group": "R3m", "property": "one free layer's structure and bands, and the energy to peel it off the crystal", "method": {"name": "r²SCAN+rVV10", "program": "dft", "known_error": "In our tests its exfoliation energies lay within the wide scatter of measurements for three crystals and 35% under the one measurement for a fourth, and of gapless layers only graphene has been compared, whose work function it put 0.3 eV too low."}, "notes": ["Energies are for each Å² that the layer has in the crystal.", "The layer's values leave out spin–orbit coupling.", "The layer was relaxed with about 14 Å of vacuum between its images, keeping its symmetry, and wasn't tested for distortions or unstable vibrations. Its cell is converged to about 0.3% by its stress, with any steps made between relaxations in fixed cells.", "The space group and the ground state are the bulk crystal's, as are the sizes of the errors in the later notes, though their warnings about the method hold for the layer too."], "caution": "Some of these results are doubtful; see the notes after them.", "structure": {"free_layer": {"layer_group_in_its_standard_setting": "p-6m2", "cell": {"a": 4.487, "b": 4.487, "gamma": 120.0}, "columns": ["element", "x", "y", "height_Å"], "atoms": [["Sr", 0.0, 0.0, -1.857], ["Sr", 0.0, 0.0, 1.857], ["Pd", 0.3333, 0.6667, 0.0], ["Ge", 0.6667, 0.3333, 0.0]], "relaxed_in": "r²SCAN+rVV10"}, "bulk_crystal": {"cell": {"a": 4.402, "c": 24.21}, "sites": [["Sr", "3a", 0, 0, 0], ["Sr", "3a", 0, 0, 0.1636], ["Pd", "3a", 0, 0, 0.415], ["Ge", "3a", 0, 0, 0.7486]], "relaxed_in": "r²SCAN+rVV10", "starting_structure": "a calculated one from the Alexandria database"}}, "values": {"exfoliation_energy_meV_per_Å2": 36.1, "exfoliation_energy_meV_per_atom": 152, "layer_band_gap_eV": 0.0, "layer_states_at_fermi_level_per_eV_per_atom": 0.4, "layer_work_function_eV": 2.67, "layer_magnetic_order": "none", "layer_thickness_between_outermost_nuclei_Å": 3.71, "layer_strain_when_freed_percent": 1.9, "layer_spacing_in_the_crystal_Å": 8.07, "shortest_contact_between_layers_Å": 4.83}, "ground_state": {"method": "r²SCAN+rVV10", "program": "dft", "energy_above_hull_meV_per_atom": 85, "magnetic_order": "none"}, "notes_on_the_results": {"notes": ["Those differ slightly, which adds to the error of any difference between the runs, and can by itself fail a check.", "The shortest contact between the crystal's layers is Sr–Sr, which may be partly a chemical bond, unlike those in the van der Waals crystals of our tests.", "The remaining notes are on the crystal's structure and ground state.", "Another structure of this formula, one from Alexandria in space group Amm2, lies 24 meV per atom below the crystal."]}, "run_times": {"this_property": ["r²SCAN+rVV10 single point (4 atoms, 1,521 k-points): 59 s on 4 vCPUs (AMD EPYC).", "r²SCAN+rVV10 single point (4 atoms, 1,521 k-points): 30 s on 16 vCPUs (AMD EPYC).", "r²SCAN+rVV10 single point, 4 runs (4 atoms, 169 k-points, cell with vacuum): from 23 s to 65 s (spin-polarised) on 4 vCPUs (AMD EPYC), summing to 2.9 min.", "r²SCAN+rVV10 relaxation in a fixed cell, 3 runs (4 atoms, 169 k-points, cell with vacuum): from 52 s (3 steps) to 64 s (4 steps) on 4 vCPUs (AMD EPYC), summing to 3.0 min.", "r²SCAN+rVV10 single point with band energies (4 atoms, 169 k-points, bands at 92 k-points, cell with vacuum): 48 s on 4 vCPUs (AMD EPYC).", "Together these used 39 vCPU-minutes."]}}